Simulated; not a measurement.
{"film": "W", "face": "W(110)", "precursor": "W((CH3)3CN)2(N(CH3)2)2", "co_reactants": ["SiH(CH3)3"], "about": "A calculated cycle of thermal atomic layer deposition (ALD), in growth on one face of the film itself, so it says nothing of nucleation on another material. Its values are calculated, and use a measurement only where they say so. The precursor and the process may never have been tried, and volatility wasn't calculated. * marks an adsorbed species, (g) a gas and (s) a solid. Formulas show which atoms are joined, and no multiple bonds.", "caveat": "In rev-vdW-DF2's tests of this slab with Cl, CO and an adatom, a finer k-mesh than the energies' moved an energy of adsorption by up to 0.04 eV (2.1%), a wider cell (where the site was the same) by 0.010 eV (0.5%), and more held layers by 0.02 eV (0.8%), where the percentages are of those energies' mean size.", "series": ["Thermal ALD on W(110) with SiH(CH3)3, in which the metal's precursor changes", "Thermal ALD on W(110) from W((CH3)3CN)2(N(CH3)2)2, in which the co-reactant changes", "Thermal ALD from W((CH3)3CN)2(N(CH3)2)2 and SiH(CH3)3, in which the film or its face changes"], "conditions": "W((CH3)3CN)2(N(CH3)2)2 at 10 Pa for 2 s, then SiH(CH3)3 at 100 Pa for 10 s, each followed by 5 s in vacuum.", "method": {"slab": "The slab was cut from the crystal at rev-vdW-DF2's lattice (a = 3.172 Å), and is 6.7 Å thick, with its lowest 50% of atoms held.", "dft": "Plane-wave PAW DFT in our DFT code. Each adsorbed fragment and each step was calculated alone on a slab about 11 to 14 Å wide. Learned potentials proposed poses and paths, and rev-vdW-DF2 gave the structures and the adsorbates' harmonic vibrations. r²SCAN+rVV10, optB88-vdW and RPBE are single points on those. optB88-vdW is close kin to rev-vdW-DF2, so their agreement shows little. RPBE has no dispersion, and can leave a molecule unbound on those structures, which acts as a false barrier to its landing, so its kinetics means little for bulky precursors.", "network": "The steps were listed by rule: the loss of each ligand, the scissions of small fragments, chosen transfers of H and of ligands, and the ways to volatile products. A step outside that list may be faster. A metal complex or silane that any of our cycles doses is taken only in the pose in which it lands, even where a step makes it on the face. Some have a form that is lower by 0.2 to about 2 eV, so such a step can be far too slow. A larger ligand breaks down only by the one or two routes that a rough search with the learned potential PET-MAD found easiest, and takes H in one order. That choice matters: for one Ru precursor, adding other cycles' carbon fragments cut the growth 7 to 600 times, and the precursor's own deposition thousands of times.", "rates": "Harmonic transition-state theory, on the adsorbates' own modes less a saddle's lowest, with those under 50 cm⁻¹ raised to that, and ideal gases with their full entropy. There's no tunnelling, and equivalent paths count once. Diffusion and a molecule's landing in its adsorbed state are assumed to have no barrier. An atom joins or leaves a solid, with no barrier, as a bare adatom. On a flat face a lone one usually lies well above the solid, so the last ligand may leave more easily at a real step or island. A metal atom can also do so with one of the face's O, as at a kink, and in a further run with one halogen. Either can give etching, which may or may not be real. Where DFT's layers of a compound film's own elements, or of Al or Zn, gather into islands, atoms also pass straight between those and the solids, which can speed etching as well as growth, though a step's values are a lone adatom's. Other atoms first have to leave theirs.", "simulation": "Our own mean-field rate equations, with 15 sites a nm² and nothing fitted to measurements, ran from the clean face for up to 100 cycles. Residues can go on building up for thousands, so even a growth that isn't marked as still changing may later fall, or stop. By-products never return, one with a metal, Si or B but no C or H leaves no faster than its vapour pressure in that functional allows (where it isn't also a reactant, and the calculated solids and 100 Pa of O2 can make it up; RPBE's is often many powers of ten above the others', and can give false etching), and the face keeps its structure. In a cycle, residues stay on top and block the face, and a solid that their chemical potentials favour is only noted. The precursor was also run by itself, on the steps that all its cycles on this face share, and once more with its metal's carbides, nitrides, oxides and phosphides free to grow and one atomic layer of the film within reach. Any carbon of its own can also become graphite, with no barrier, in a third such run, and in no other. In those three its own O, and its N except on a nitride, are crowded as its other fragments are. No other solid has a surface of its own, so the model can miss the growth of an oxide that ends a real window. The cycles ended sooner only where they repeated exactly, or were very slow to integrate. Any others are marked as still changing if their deposit varied by over 5% plus 0.005 atoms a nm² in the last 30, unless they swing. A swing's mean can depend on the time steps. Si or B that nothing takes up stays adsorbed, so its dose limits itself by assumption. Bare foreign adatoms that are under 1e-20 a site name no solid, unless the face also holds islands of them, or bare carbon chains.", "crowding": "A fragment's binding weakens as in DFT's layers of it, or of one with the same two or more atoms other than H, and steeply beyond the densest, which a small cell can make too sharp for a large ligand. Any other, and NH3, is raised by the layer's spreading pressure times its van der Waals footprint, and if it's volatile by at most its binding. Any attraction in DFT's layers is left out, unless single atoms gather into islands. A gas with a calculated vapour pressure counts as volatile above 1e-4 Pa, a sharp switch that can itself start or stop the growth. Only this cycle's own layers lend their curves, so another cycle on this face may crowd the same fragment differently. A molecule that may lie on top of the layer takes almost no room, so one that evaporates slowly can pile up past a layer. A metal complex's saddle is raised as its reactants are, and any other by the mean of its two sides. There are no hydrogen bonds between unlike species, so NH3 and H2O are hindered too much. In 5678 of our rev-vdW-DF2 calculations of a fragment or a saddle in a layer of another, made after this rule was chosen, the mean rise was 0.52 eV, and 0.80 eV by this rule, whose mean error was 0.50 eV (77% of the rises' mean size). 40% of those layers were of O, CO, Cl or F, and 75% on pure metals. A full layer can jam, since a step's products need their whole size in it, which can give a false lack of growth. Growth can be very sensitive to those sizes: making one residue 7% smaller cut one cycle's a hundredfold, and giving fragments that differ only in H their own sizes, in place of one, moved some onsets by over 200 K, in several functionals alike. The model also assumes that H crowds only H, that bare metal atoms crowd only each other, that a co-reactant's own O, N, halogen, Si, B, Al or Zn species crowd only each other (but for O beside a halide or oxide precursor), and that all the rest crowd each other. In DFT's layers those groups do crowd each other. The assumption stands in for a real layer's defects and for reactions on top of it, so the groups' amounts can add up to more than a real face holds. One further run has a single group. Where a layer was calculated in two cells, and its lone fragment binds more strongly in the wider one than in the narrower, that gain is left out, as is any smaller repulsion."}, "checks_against_measurements": ["This model missed our pass mark against published processes (70% of each outcome right, and temperatures within 50 K, better than guessing their median and 75% in order). So did an earlier version, whose cases guided its changes. It ran at its own doses, on flat faces, and is fitted to no case, but wasn't built blind to any. Growth counted, self-limited or not, at any temperature that the paper tried, unless one foreign solid stayed favoured. The figures are rev-vdW-DF2's. Its new cases are too few for a pass. Of 6 processes that grew the metal, it grew it in 3, but all of those are just old cases with one more dose. In 6 that grew an oxide or a nitride, it grew no metal, but nothing else either. For 7 precursors, its temperatures of decomposition were a mean 219 K from the published ones (42% of the absolute temperature; +162 K with its sign), or 120 K (23%; +40 K) if their carbon can become graphite, against 85 K for guessing their median. Many of the published ones are only upper bounds, and one is disputed. On the old cases, which are no test of the changes, it grew the metal in 19 of the 24 that did (RPBE in 4, and rev-vdW-DF2 in 2 if every adsorbate crowds every other), and wrongly in 3 of the 11 that didn't. It was off by 78 K (16%; +58 K) in 18 lowest reported temperatures of growth, against 47 K for guessing, and by 267 K (50%; +255 K) in 8 of decomposition, or 126 K (24%; +37 K) with graphite, against 86 K. Temperatures outside 50 to 650 °C count as those ends, and without graphite 9 of the 15 precursors didn't decompose below 650 °C. Most of the processes that grew the metal burn the ligands of Ru, Rh or Ir, and none confirms the model's growth from a chloride, or of a silicide or an aluminide.", "The model also missed our pass mark on published processes for Co, Cu, Ni, Pt, W and four nitrides, with no silicide or aluminide among them. They were listed beforehand, but the model was then changed after runs on closely related cycles, and a few weren't calculated. In rev-vdW-DF2 it grew the metal in 13 of 15 that did (7 if every adsorbate crowds every other, and 4 in RPBE), though two of those were only a Cu precursor's own decomposition. The count stayed at 13 until more of nitrogen's steps were added, which made it 14, but that came after these results had been seen, so the gain is no test. It grew the metal in just 2 of 12 more that had been set aside as poorer tests. It grew a conducting nitride in 2 of 10 that did, and only from 450 °C. Of 28 that gave an oxide, another nitride or nothing, it wrongly grew the conductor in 11 (4 with that crowding), and nothing in 14. With O₂ or O₃ as the only co-reactant, all 12 processes of Co, Cu, Ni and W really gave oxides, but it gave the metal in 7. It was off by a mean 122 K (23% of the absolute temperature; +89 K with its sign) in 11 lowest reported temperatures of growth, most of all on the nitrides, against 79 K for guessing their median. In 11 temperatures of decomposition, many only bounds and none on Cu or Ni, it was off by 264 K (51%; +264 K), or 135 K (26%; +84 K) with graphite, against 66 K. Those figures count as 650 °C the 2 that didn't grow below that, and the 7 that didn't decompose (1 with graphite).", "Against the tabulated enthalpies of 26 whole reactions of 12 precursors (halides, carbonyls and RuO₄), for each molecule of precursor, the mean absolute error was 1.57 eV (47% of the mean size) in rev-vdW-DF2, 1.59 (47%) in r²SCAN+rVV10, 1.94 (57%) in optB88-vdW and 1.76 (52%) in RPBE. Every one was too far uphill in every method, so the methods' spread doesn't show this error. VASP repeated three of them in all but RPBE, and was a further 0.05 to 0.36 eV uphill (2% to 13% of the error). In rev-vdW-DF2, 93 differences between them of over 0.3 eV (5.1 on average) were 15% off, and 95% had the right sign. So rev-vdW-DF2 missed our pass mark (0.5 eV and 15%). For 3 that burn two precursors' ligands, the mean absolute error was 5.53 eV (8.9% of the mean size) in rev-vdW-DF2, 4.46 (7.1%) in r²SCAN+rVV10, 5.67 (9.1%) in optB88-vdW and 4.88 (7.8%) in RPBE. So rev-vdW-DF2 missed our pass mark (the same).", "Against 15 barriers of small molecules on Ru, Rh, Ir and NiAl, derived from measurements (three are those of functionals that match molecular beams, one of them RPBE), the mean absolute error was 0.41 eV (46% of the mean size) in rev-vdW-DF2, 0.50 (55%) in r²SCAN+rVV10, 0.35 (39%) in optB88-vdW and 0.16 (18%) in RPBE. On average rev-vdW-DF2 put the 7 from the gas 0.56 eV (77%) too low, the 5 splittings on the surface 0.29 eV (31%) too low and the 3 recombinations 0.28 eV (22%) too high. In rev-vdW-DF2, 29 differences between them of over 0.2 eV (0.87 on average) were 58% off, and 86% had the right sign. So rev-vdW-DF2 missed our pass mark (0.2 eV and 25%, with differences under 50% off and 85% right in sign). RPBE met it. Trends between faces are barely tested. No measured case had a halogen, a precursor or a large ligand, or was on Mo or a silicide.", "Against 9 binding energies of H, O and small molecules on Ru, Rh and Ir, derived from measurements, the mean absolute error was 0.33 eV (29% of the mean size) in rev-vdW-DF2, 0.49 (43%) in r²SCAN+rVV10, 0.33 (29%) in optB88-vdW and 0.29 (25%) in RPBE. In rev-vdW-DF2, all of them were too strong. RPBE's error is mostly that of NH₃ and two alkanes, which it binds too weakly or not at all. In rev-vdW-DF2, 7 differences between them of over 0.2 eV (0.61 on average) were 25% off, and 100% had the right sign. So rev-vdW-DF2 missed our pass mark (0.2 eV and 25%, with differences under 50% off and 85% right in sign). Trends between faces are barely tested. No measured case had a halogen, a precursor or a large ligand, or was on Mo or a compound."], "this_network": {"fragments": 96, "steps": {"with a saddle": 138, "with no saddle on their lowest proposed path": 3, "with an estimated top": 5, "dropped, since a fragment of theirs falls apart by itself": 1}, "layers": 16}, "how_steps_are_given": "Each functional's list is the reaction energy and the barrier (electronic, in eV), and log10 of the rate constant per second at 200, 300 and 400 °C. All are for the bare face, and count from reactants that lie apart, so crowding changes them. A rate is the constant times each reactant's coverage, and a landing's is for one site at its dose's pressure. The bonds and the prefactor are rev-vdW-DF2's, and the prefactor goes with the electronic barrier at 300 °C. The lists of fastest steps rank only scissions, chosen transfers and desorption, and not additions or most other reverse steps, which may be faster.", "cycle": {"simulation": "rev-vdW-DF2's at 400 °C", "outcome": "no growth of W, with solid C favoured", "route": "A closed route for one unit of film, which doesn't run at any useful rate. It's pieced together from the commonest steps in any of that simulation's cycles, with a preference for taking up a co-reactant and for ordinary by-products. On balance this route takes up no SiH(CH3)3.", "net": {"reaction": "W((CH3)3CN)2(N(CH3)2)2(g) → W(s) + 2 CH3C(CH2)CH3(g) + 4 HCN(g) + 5 H2(g)", "electronic energy, and free energy at 200, 300 and 400 °C with each gas at 1 bar, in eV": {"rev-vdW-DF2": [9.33, 0.96, -0.47, -1.91], "r²SCAN+rVV10": [10.14, 1.78, 0.35, -1.1], "optB88-vdW": [9.24, 0.88, -0.55, -1.99], "RPBE": [7.55, -0.81, -2.25, -3.69]}, "agreement": "The functionals disagree on the sign at 300 °C, where they differ by up to 2.60 eV, or 287% of its mean size.", "by_other_methods": {"about": "Enthalpy at 298 K, partly from measurement. The gases and the solid's free atoms are in each method, in Gaussians, with rev-vdW-DF2's vibrations. The atoms condense by their elements' measured enthalpies of sublimation (CRC Handbook, 2000), and a compound forms from its elements in rev-vdW-DF2. It has no spin–orbit coupling, whose lowering of a heavy atom would put deposition further downhill. No rate or simulation uses it. Against the tabulated enthalpies of 12 reductions of gaseous halides and oxides by H₂, the mean absolute error was 0.46 eV (20% of the mean size) in ωB97M-V, 0.55 (23%) in ωB97M(2) and 0.35 (15%) in CCSD(T). So ωB97M-V missed our pass mark (0.5 eV and 15%). On the 26 reactions by which the slabs' methods were checked, the mean absolute error was 0.72 eV (21% of the mean size) in ωB97M-V, 0.85 (25%) in ωB97M(2) and 0.32 (9.4%) in CCSD(T). On the 3 that burn ligands, the mean absolute error was 1.68 eV (2.7% of the mean size) in ωB97M-V, 1.68 (2.7%) in ωB97M(2) and 0.32 (2.1%) in CCSD(T) (on the 1 that gave a value). No scored case had Rh or Ir.", "enthalpy_at_25_°C_eV": {"ωB97M-V": 6.94, "ωB97M(2)": 7.71}}}, "doses": [{"dose": "W((CH3)3CN)2(N(CH3)2)2", "sum": "W((CH3)3CN)2(N(CH3)2)2(g) → W(s) + 2 CH3C(CH2)CH3(g) + 4 HCN(g) + 5 H2(g)", "steps": [{"step": "W((CH3)3CN)2(N(CH3)2)2(g) → W((CH3)3CN)2(N(CH3)2)2*", "rev-vdW-DF2": [-4.58, 0.0, 3.6, 3.6, 3.5], "r²SCAN+rVV10": [-5.2, 0.0, 3.6, 3.6, 3.5], "optB88-vdW": [-4.61, 0.0, 3.6, 3.6, 3.5], "RPBE": [-0.61, 0.0, -0.2, -1.4, -2.1]}, {"step": "W((CH3)3CN)2(N(CH3)2)2* → W((CH3)3CN)2(N(CH3)2)* + N(CH3)2*", "rev-vdW-DF2": [-0.97, 0.19, 12.0, 12.3, 12.5], "r²SCAN+rVV10": [-1.11, 0.18, 12.1, 12.4, 12.6], "optB88-vdW": [-0.86, 0.2, 11.9, 12.2, 12.5], "RPBE": [-1.41, 0.0, 13.0, 13.1, 13.1], "bonds_at_the_saddle": "W–N 3.57 Å", "log10_prefactor": 14.0}, {"step": "W((CH3)3CN)2(N(CH3)2)* → W((CH3)3CN)2* + N(CH3)2*", "rev-vdW-DF2": [-0.44, 0.96, 2.8, 4.5, 5.7], "r²SCAN+rVV10": [-0.4, 1.01, 2.3, 4.1, 5.3], "optB88-vdW": [-0.46, 1.0, 2.4, 4.1, 5.4], "RPBE": [-0.55, 1.39, -1.8, 0.7, 2.5], "bonds_at_the_saddle": "W–N 2.59 Å", "log10_prefactor": 12.9}, {"step": "W((CH3)3CN)2* → W(CH3C(CH2)(CH3)N)((CH3)3CN)* + H*", "rev-vdW-DF2": [-0.76, 0.68, 6.2, 7.1, 7.8], "r²SCAN+rVV10": [-1.08, 0.5, 8.2, 8.8, 9.2], "optB88-vdW": [-0.46, 0.98, 3.1, 4.5, 5.6], "RPBE": [0.06, 1.5, -2.4, 0.0, 1.7], "bonds_at_the_saddle": "C–H 1.41 Å", "log10_prefactor": 13.2}, {"step": "W(CH3C(CH2)(CH3)N)((CH3)3CN)* → W((CH3)3CN)* + CH3C(CH2)(CH3)N*", "rev-vdW-DF2": [-0.15, 0.86, 5.2, 6.9, 8.0], "r²SCAN+rVV10": [-0.23, 1.01, 3.6, 5.5, 6.9], "optB88-vdW": [-0.17, 0.74, 6.5, 7.9, 8.9], "RPBE": [-0.37, 0.4, 10.2, 10.9, 11.5], "bonds_at_the_saddle": "W–C 3.19 Å", "log10_prefactor": 14.5}, {"step": "W((CH3)3CN)* → W(CH3C(CH2)(CH3)N)* + H*", "rev-vdW-DF2": [-0.2, 0.68, 6.5, 7.6, 8.3], "r²SCAN+rVV10": [-0.3, 0.7, 6.3, 7.4, 8.2], "optB88-vdW": [-0.15, 0.75, 5.8, 7.0, 7.8], "RPBE": [-0.17, 0.72, 6.1, 7.2, 8.0], "bonds_at_the_saddle": "C–H 1.49 Å", "log10_prefactor": 13.5}, {"step": "W(CH3C(CH2)(CH3)N)* → W* + CH3C(CH2)(CH3)N*", "rev-vdW-DF2": [-0.29, 0.15, 11.0, 11.3, 11.5], "r²SCAN+rVV10": [-0.36, 0.14, 11.1, 11.4, 11.6], "optB88-vdW": [-0.22, 0.16, 10.8, 11.1, 11.4], "RPBE": [-0.25, 0.21, 10.4, 10.8, 11.0], "bonds_at_the_saddle": "W–C 2.58 Å", "log10_prefactor": 12.6}, {"step": "CH3C(CH2)(CH3)N* → CH3C(CH2)CH3* + N*", "times": "2", "rev-vdW-DF2": [-0.45, 0.71, 6.4, 7.6, 8.5], "r²SCAN+rVV10": [-0.59, 0.73, 6.2, 7.4, 8.3], "optB88-vdW": [-0.42, 0.72, 6.3, 7.5, 8.4], "RPBE": [-0.45, 0.74, 6.0, 7.3, 8.2], "bonds_at_the_saddle": "C–N 1.98 Å", "log10_prefactor": 13.9}, {"step": "CH3C(CH2)CH3* → CH3C(CH2)CH3(g)", "times": "2", "rev-vdW-DF2": [1.7, 1.7, -0.6, 2.6, 4.9], "r²SCAN+rVV10": [2.02, 2.02, -3.9, -0.1, 2.5], "optB88-vdW": [1.58, 1.58, 0.7, 3.7, 5.8], "RPBE": [0.5, 0.5, 12.2, 13.1, 13.1], "log10_prefactor": 17.6}, {"step": "N(CH3)2* → CH3NCH2* + H*", "times": "2", "rev-vdW-DF2": [-0.93, 0.49, 8.7, 9.4, 9.9], "r²SCAN+rVV10": [-1.16, 0.49, 8.6, 9.3, 9.8], "optB88-vdW": [-0.8, 0.57, 7.8, 8.7, 9.3], "RPBE": [-0.86, 0.54, 8.1, 8.9, 9.5], "bonds_at_the_saddle": "C–H 1.47 Å", "log10_prefactor": 13.7}, {"step": "CH3NCH2* → CH3NCH* + H*", "times": "2", "rev-vdW-DF2": [-0.7, 0.27, 11.2, 11.6, 11.9], "r²SCAN+rVV10": [-0.89, 0.28, 11.1, 11.5, 11.8], "optB88-vdW": [-0.64, 0.3, 11.0, 11.4, 11.7], "RPBE": [-0.67, 0.29, 11.0, 11.4, 11.7], "bonds_at_the_saddle": "C–H 1.63 Å", "log10_prefactor": 14.0}, {"step": "CH3NCH* → CH3N* + CH*", "times": "2", "rev-vdW-DF2": [-1.26, 0.59, 7.2, 8.2, 8.9], "r²SCAN+rVV10": [-1.36, 0.69, 6.2, 7.4, 8.2], "optB88-vdW": [-1.29, 0.53, 7.8, 8.7, 9.4], "RPBE": [-1.3, 0.57, 7.4, 8.4, 9.1], "bonds_at_the_saddle": "C–N 2.00 Å", "log10_prefactor": 13.4}, {"step": "CH3N* → CH2N* + H*", "times": "2", "rev-vdW-DF2": [-0.19, 0.52, 8.1, 8.8, 9.3], "r²SCAN+rVV10": [-0.3, 0.49, 8.4, 9.1, 9.6], "optB88-vdW": [-0.13, 0.6, 7.2, 8.1, 8.7], "RPBE": [-0.11, 0.62, 7.0, 7.9, 8.6], "bonds_at_the_saddle": "C–H 1.56 Å", "log10_prefactor": 13.4}, {"step": "CH2N* → HCN* + H*", "times": "2", "rev-vdW-DF2": [-0.84, 0.38, 10.5, 10.9, 11.3], "r²SCAN+rVV10": [-1.12, 0.27, 11.6, 11.9, 12.1], "optB88-vdW": [-0.72, 0.49, 9.3, 10.0, 10.5], "RPBE": [-0.79, 0.45, 9.7, 10.3, 10.7], "bonds_at_the_saddle": "C–H 1.45 Å", "log10_prefactor": 14.3}, {"step": "CH* → C* + H*", "times": "2", "rev-vdW-DF2": [0.11, 1.28, 0.6, 2.8, 4.4], "r²SCAN+rVV10": [0.01, 1.27, 0.7, 2.9, 4.4], "optB88-vdW": [0.17, 1.33, 0.1, 2.3, 4.0], "RPBE": [0.25, 1.32, 0.2, 2.5, 4.1], "bonds_at_the_saddle": "C–H 1.58 Å", "log10_prefactor": 14.1}, {"step": "C* + N* → CN*", "times": "2", "rev-vdW-DF2": [0.63, 2.13, -9.4, -5.5, -2.7], "r²SCAN+rVV10": [0.75, 2.32, -11.5, -7.2, -4.2], "optB88-vdW": [0.63, 2.11, -9.2, -5.3, -2.6], "RPBE": [0.54, 2.02, -8.2, -4.5, -1.9], "bonds_at_the_saddle": "C–N 1.85 Å", "log10_prefactor": 13.3}, {"step": "CN* + H* → HCN*", "times": "2", "rev-vdW-DF2": [0.06, 1.25, 0.4, 2.7, 4.3], "r²SCAN+rVV10": [0.16, 1.4, -1.2, 1.3, 3.2], "optB88-vdW": [0.03, 1.25, 0.4, 2.7, 4.3], "RPBE": [0.04, 1.28, 0.0, 2.4, 4.1], "bonds_at_the_saddle": "C–H 1.61 Å", "log10_prefactor": 13.6}, {"step": "HCN* → HCN(g)", "times": "4", "rev-vdW-DF2": [3.62, 3.62, -20.9, -14.3, -9.6], "r²SCAN+rVV10": [4.06, 4.06, -25.6, -18.1, -12.9], "optB88-vdW": [3.44, 3.44, -19.0, -12.7, -8.3], "RPBE": [2.87, 2.87, -12.9, -7.7, -4.0], "log10_prefactor": 17.5}, {"step": "2 H* → H2*", "times": "5", "rev-vdW-DF2": [1.03, 1.07, 2.5, 4.6, 6.0], "r²SCAN+rVV10": [1.21, 1.23, 0.6, 3.0, 4.8], "optB88-vdW": [1.0, 1.05, 2.8, 4.7, 6.1], "RPBE": [1.01, 1.06, 2.7, 4.7, 6.1], "bonds_at_the_saddle": "H–H 1.05 Å", "log10_prefactor": 14.0}, {"step": "H2* → H2(g)", "times": "5", "rev-vdW-DF2": [0.43, 0.43, 10.3, 11.0, 11.5], "r²SCAN+rVV10": [0.58, 0.58, 8.8, 9.7, 10.4], "optB88-vdW": [0.37, 0.37, 11.0, 11.5, 11.9], "RPBE": [0.25, 0.25, 12.2, 12.6, 12.8], "log10_prefactor": 14.8}, {"step": "W* → W(s)", "reaction_energy_eV": {"rev-vdW-DF2": -1.3, "r²SCAN+rVV10": -1.36, "optB88-vdW": -1.22, "RPBE": -1.2}}]}]}, "competing_reactions": {"fastest_steps_of_each_reactant_and_ligand": {"W((CH3)3CN)2(N(CH3)2)2*": [{"step": "W((CH3)3CN)2(N(CH3)2)2* → W((CH3)3CN)2(N(CH3)2)* + N(CH3)2*", "values": "as above"}, {"step": "W((CH3)3CN)2(N(CH3)2)2* → W(CH3C(CH2)(CH3)N)((CH3)3CN)(N(CH3)2)2* + H*", "rev-vdW-DF2": [-0.68, 0.55, 8.5, 9.3, 9.8], "r²SCAN+rVV10": [-0.81, 0.58, 8.1, 9.0, 9.6], "optB88-vdW": [-0.56, 0.64, 7.5, 8.5, 9.2], "RPBE": [-0.55, 0.68, 7.1, 8.2, 8.9], "bonds_at_the_saddle": "C–H 1.51 Å", "log10_prefactor": 14.1}, {"step": "W((CH3)3CN)2(N(CH3)2)2* → W((CH3)3CN)2(CH3NCH2)(N(CH3)2)* + H*", "rev-vdW-DF2": [-1.07, 0.54, 8.3, 9.1, 9.7], "r²SCAN+rVV10": [-1.29, 0.51, 8.5, 9.3, 9.8], "optB88-vdW": [-0.92, 0.7, 6.6, 7.7, 8.5], "RPBE": [-1.03, 0.88, 4.7, 6.1, 7.1], "bonds_at_the_saddle": "C–H 1.54 Å", "log10_prefactor": 13.8}, {"step": "W((CH3)3CN)2(N(CH3)2)2* → W((CH3)3CN)2(N(CH3)2)2(g)", "rev-vdW-DF2": [4.58, 4.58, -25.4, -16.9, -10.9], "r²SCAN+rVV10": [5.2, 5.2, -32.0, -22.3, -15.5], "optB88-vdW": [4.61, 4.61, -25.8, -17.2, -11.1], "RPBE": [0.61, 0.61, 13.0, 13.1, 13.1], "log10_prefactor": 23.4}], "(CH3)3CN*": [{"step": "(CH3)3CN* → CH3C(CH2)(CH3)N* + H*", "rev-vdW-DF2": [-0.32, 0.85, 5.2, 6.5, 7.4], "r²SCAN+rVV10": [-0.48, 0.87, 5.0, 6.4, 7.3], "optB88-vdW": [-0.18, 0.95, 4.1, 5.6, 6.7], "RPBE": [-0.12, 0.98, 3.8, 5.3, 6.4], "bonds_at_the_saddle": "C–H 1.56 Å", "log10_prefactor": 14.0}], "N(CH3)2*": [{"step": "N(CH3)2* → CH3NCH2* + H*", "values": "as above"}]}, "the_precursor_alone": {"about": "One dose and purge of the precursor on the clean face at 400 °C, in rev-vdW-DF2's simulation.", "gases_given_off_less_taken_up_per_nm2": {"H2(g)": 11, "W((CH3)3CN)2(N(CH3)2)2(g)": -0.76, "N2(g)": 0.04, "CH3C(CH2)CH3(g)": 0.0084}, "left_on_each_nm2": {"C2*": 4.5, "N*": 2.9, "C*": 0.061}, "one_of_its_routes": "W((CH3)3CN)2(N(CH3)2)2(g) → W(s) + 15 H2(g) + 6 C2* + 4 N*", "steps": [{"step": "W((CH3)3CN)2(N(CH3)2)2(g) → W((CH3)3CN)2(N(CH3)2)2*", "values": "as above"}, {"step": "W((CH3)3CN)2(N(CH3)2)2* → W((CH3)3CN)2(N(CH3)2)* + N(CH3)2*", "values": "as above"}, {"step": "W((CH3)3CN)2(N(CH3)2)* → W((CH3)3CN)2* + N(CH3)2*", "values": "as above"}, {"step": "W((CH3)3CN)2* → W(CH3C(CH2)(CH3)N)((CH3)3CN)* + H*", "values": "as above"}, {"step": "W(CH3C(CH2)(CH3)N)((CH3)3CN)* → W((CH3)3CN)* + CH3C(CH2)(CH3)N*", "values": "as above"}, {"step": "W((CH3)3CN)* → W(CH3C(CH2)(CH3)N)* + H*", "values": "as above"}, {"step": "W(CH3C(CH2)(CH3)N)* → W* + CH3C(CH2)(CH3)N*", "values": "as above"}, {"step": "CH3C(CH2)(CH3)N* → CH3C(CH3)N* + CH2*", "times": "2", "rev-vdW-DF2": [-0.38, 0.55, 8.2, 9.2, 9.8], "r²SCAN+rVV10": [-0.45, 0.53, 8.4, 9.3, 9.9], "optB88-vdW": [-0.34, 0.59, 7.8, 8.8, 9.5], "RPBE": [-0.37, 0.59, 7.7, 8.7, 9.5], "bonds_at_the_saddle": "C–C 2.09 Å", "log10_prefactor": 14.0}, {"step": "CH3C(CH3)N* → CH3C(CH2)N* + H*", "times": "2", "rev-vdW-DF2": [-0.7, 0.57, 8.0, 8.9, 9.5], "r²SCAN+rVV10": [-0.9, 0.59, 7.8, 8.7, 9.3], "optB88-vdW": [-0.58, 0.65, 7.2, 8.2, 8.9], "RPBE": [-0.59, 0.64, 7.3, 8.3, 9.0], "bonds_at_the_saddle": "C–H 1.54 Å", "log10_prefactor": 13.9}, {"step": "CH3C(CH2)N* → CH3C(CH)N* + H*", "times": "2", "rev-vdW-DF2": [-0.54, 0.35, 10.4, 10.9, 11.2], "r²SCAN+rVV10": [-0.64, 0.35, 10.4, 10.9, 11.3], "optB88-vdW": [-0.54, 0.39, 10.0, 10.6, 11.0], "RPBE": [-0.55, 0.37, 10.2, 10.7, 11.1], "bonds_at_the_saddle": "C–H 1.53 Å", "log10_prefactor": 14.0}, {"step": "CH3C(CH)N* → CH3CN* + CH*", "times": "2", "rev-vdW-DF2": [-0.93, 0.64, 7.1, 8.2, 8.9], "r²SCAN+rVV10": [-1.23, 0.55, 8.1, 9.0, 9.6], "optB88-vdW": [-0.84, 0.73, 6.1, 7.3, 8.2], "RPBE": [-0.96, 0.71, 6.3, 7.6, 8.4], "bonds_at_the_saddle": "C–C 1.91 Å", "log10_prefactor": 13.8}, {"step": "N(CH3)2* → CH3NCH2* + H*", "times": "2", "values": "as above"}, {"step": "CH3NCH2* → CH3NCH* + H*", "times": "2", "values": "as above"}, {"step": "CH3NCH* → CH3N* + CH*", "times": "2", "values": "as above"}, {"step": "CH3CN* → CH2CN* + H*", "times": "2", "rev-vdW-DF2": [0.31, 0.92, 4.6, 6.1, 7.1], "r²SCAN+rVV10": [0.25, 0.96, 4.1, 5.7, 6.8], "optB88-vdW": [0.38, 1.0, 3.7, 5.4, 6.5], "RPBE": [0.41, 1.05, 3.2, 4.9, 6.1], "bonds_at_the_saddle": "C–H 1.59 Å", "log10_prefactor": 14.1}, {"step": "CH2CN* → CHCN* + H*", "times": "2", "rev-vdW-DF2": [-0.27, 0.78, 6.0, 7.2, 8.1], "r²SCAN+rVV10": [-0.45, 0.71, 6.8, 7.9, 8.6], "optB88-vdW": [-0.16, 0.89, 4.8, 6.2, 7.2], "RPBE": [-0.13, 0.92, 4.5, 6.0, 7.0], "bonds_at_the_saddle": "C–H 1.43 Å", "log10_prefactor": 14.1}, {"step": "CHCN* → CN* + CH*", "times": "2", "rev-vdW-DF2": [-1.27, 0.35, 9.8, 10.4, 10.8], "r²SCAN+rVV10": [-1.48, 0.36, 9.7, 10.3, 10.8], "optB88-vdW": [-1.31, 0.33, 10.0, 10.6, 11.0], "RPBE": [-1.34, 0.35, 9.8, 10.4, 10.8], "bonds_at_the_saddle": "C–C 1.94 Å", "log10_prefactor": 13.5}, {"step": "CH3N* → CH2N* + H*", "times": "2", "values": "as above"}, {"step": "CH2N* → HCN* + H*", "times": "2", "values": "as above"}, {"step": "HCN* → CH* + N*", "times": "2", "rev-vdW-DF2": [-0.8, 0.97, 3.3, 5.0, 6.3], "r²SCAN+rVV10": [-0.92, 1.04, 2.6, 4.5, 5.8], "optB88-vdW": [-0.84, 0.92, 3.9, 5.5, 6.7], "RPBE": [-0.83, 0.98, 3.2, 5.0, 6.2], "bonds_at_the_saddle": "C–N 2.00 Å", "log10_prefactor": 13.6}, {"step": "CN* → C* + N*", "times": "2", "rev-vdW-DF2": [-0.63, 1.5, -2.3, 0.4, 2.3], "r²SCAN+rVV10": [-0.75, 1.57, -3.1, -0.3, 1.8], "optB88-vdW": [-0.63, 1.48, -2.1, 0.6, 2.5], "RPBE": [-0.54, 1.49, -2.2, 0.5, 2.4], "bonds_at_the_saddle": "C–N 1.85 Å", "log10_prefactor": 13.6}, {"step": "CH2* → CH* + H*", "times": "2", "rev-vdW-DF2": [-0.88, 0.18, 11.9, 12.1, 12.2], "r²SCAN+rVV10": [-1.08, 0.09, 12.8, 12.9, 12.9], "optB88-vdW": [-0.86, 0.22, 11.4, 11.7, 11.9], "RPBE": [-0.92, 0.15, 12.2, 12.3, 12.5], "bonds_at_the_saddle": "C–H 1.46 Å", "log10_prefactor": 13.7}, {"step": "CH* → C* + H*", "times": "10", "values": "as above"}, {"step": "2 C* → C2*", "times": "6", "rev-vdW-DF2": [-0.17, 1.71, -4.8, -1.7, 0.5], "r²SCAN+rVV10": [-0.07, 1.87, -6.5, -3.1, -0.7], "optB88-vdW": [-0.24, 1.65, -4.1, -1.1, 1.0], "RPBE": [-0.37, 1.5, -2.5, 0.2, 2.2], "bonds_at_the_saddle": "C–C 2.04 Å", "log10_prefactor": 13.4}, {"step": "2 H* → H2*", "times": "15", "values": "as above"}, {"step": "H2* → H2(g)", "times": "15", "values": "as above"}, {"step": "W* → W(s)", "values": "as above"}]}, "by_thermodynamics": {"about": "Each reactant's most favourable overall reaction by itself or with the film, whatever its rate, among the calculated solids and this network's gases, by rev-vdW-DF2's free energy at 300 °C.", "W((CH3)3CN)2(N(CH3)2)2": {"reaction": "19 W(s) + W((CH3)3CN)2(N(CH3)2)2(g) → 4 W2N(s) + 12 WC(s) + 15 H2(g)", "electronic energy, and free energy at 200, 300 and 400 °C with each gas at 1 bar, in eV": {"rev-vdW-DF2": [-3.32, -14.01, -15.5, -17.01], "r²SCAN+rVV10": [-1.7, -12.39, -13.88, -15.39], "optB88-vdW": [-2.78, -13.46, -14.96, -16.47], "RPBE": [2.72, -7.97, -9.46, -10.97]}, "agreement": "The functionals agree on the sign at 300 °C, where they differ by up to 6.04 eV, or 45% of its mean size."}, "SiH(CH3)3": {"reaction": "7/2 W(s) + SiH(CH3)3(g) → 1/2 WSi2(s) + 3 WC(s) + 5 H2(g)", "electronic energy, and free energy at 200, 300 and 400 °C with each gas at 1 bar, in eV": {"rev-vdW-DF2": [0.3, -2.46, -2.84, -3.24], "r²SCAN+rVV10": [0.85, -1.9, -2.29, -2.68], "optB88-vdW": [0.62, -2.13, -2.52, -2.91], "RPBE": [1.67, -1.08, -1.46, -1.86]}, "agreement": "The functionals agree on the sign at 300 °C, where they differ by up to 1.38 eV, or 61% of its mean size."}}, "decomposition_in_the_gas": {"method": "Single points in Gaussian bases in our DFT code, on PBE0-D3(BJ) structures, for the single steps that a search with the learned potential OrbMol-v2 found likeliest. Saddles have transition-state theory's rates, and bonds that break without one a ceiling, from rejoining at every collision. The rates are for 10 Pa of the vapour in 100 Pa of N2, and are forward ones alone, so less is lost where the products rejoin. Surfaces, chains and routes of several steps aren't counted, and can be far faster. Against 5 measured rates of silanes' and aluminium alkyls' eliminations at high pressure, the rates were off by a mean factor of 18.1 in ωB97M-V, 19.8 in PBE0-D3(BJ) and 86.0 in r²SCAN-D4. As free-energy barriers, in ωB97M-V, 8 differences between them of over 0.2 eV (0.68 on average) were 29% off, and 100% had the right sign. So ωB97M-V missed our pass mark (tenfold, with differences under 50% off and 85% right in sign). No transition metal's rate was checked, nor the slowing at low pressure. These rates aren't in the simulation.", "W((CH3)3CN)2(N(CH3)2)2": {"fastest_at_400_°C": "W((CH3)3CN)2(N(CH3)2)2 → W((CH3)3CN)2(CH3NCH2) + HN(CH3)2", "log10 of the calculated channels' forward rate per second at 200, 300 and 400 °C": {"ωB97M-V": [-10.3, -5.3, -1.9], "PBE0-D3(BJ)": [-10.3, -5.1, -1.4], "r²SCAN-D4": [-8.5, -3.5, -0.1], "ωB97M(2)": [-10.2, -5.3, -1.8]}}, "SiH(CH3)3": {"fastest_at_400_°C": "SiH(CH3)3 → Si(CH3)2 + CH4", "log10 of the calculated channels' forward rate per second at 200, 300 and 400 °C": {"ωB97M-V": [-21.5, -15.3, -10.8], "PBE0-D3(BJ)": [-20.0, -14.0, -9.5], "r²SCAN-D4": [-19.3, -13.0, -8.4], "ωB97M(2)": [-22.0, -15.7, -11.0], "CCSD(T)": [-21.1, -14.9, -10.3]}}}}, "simulated_growth": {"about": "Simulated every 25 °C. Growth is the metal's atoms a nm² in the last cycle, and counts from 0.15. It's unlimited, as in chemical vapour deposition, if it's over 30 or if a dose of the precursor by itself still deposits over a quarter as much after 200 to 1,900 s of it, on the shared steps, which lack any traps or routes that this cycle's add. That deposit may then still be changing, by tenfold or more. What one reactant deposits otherwise is named at about that share, and etching is a net loss of the metal. Such rates assume an endless supply of gas. Self-limited growth needn't be saturated, since the cycle may clear the residues that stop a reactant by itself. A window is where growth is self-limited, the metal's share of the deposit is within 9 at.% of the film's, the precursor doesn't go on depositing with its residues, and no foreign solid is named. One is named only if it's favoured at the end of every dose (in unlimited growth, of the precursor's), among the elements and the incomplete set of compounds, nearly all binary, that were calculated. The face also has to hold over one atom a nm² of each of its foreign elements, even if only in whole ligands, so a solid may be favoured within a window too. Of several, the one that gains most for each of its atoms is named, though another may be more stable. All four functionals put every checked deposition from a halide, a carbonyl or RuO4 too far uphill, by about half of its enthalpy's mean size, so a lack of growth, or etching, may be false even where they agree.", "doubt": "The precursor's carbon has no sink in the model's main runs, so any that stays shuts the face, and limits the growth by assumption. A lack of deposition by the precursor alone, or a window's upper end, is therefore no sign that it's stable. In the other limit, if its carbon can also become graphite with no barrier, which may be too easy, the precursor alone first goes on depositing at 450 °C in rev-vdW-DF2. Only bare C atoms and chains become graphite, so any other fragments can jam the face, and delay that by over 100 K.", "rev-vdW-DF2": {"outcomes": {"50 to 650 °C": "no growth of W, with solid C favoured"}, "°C": [100, 150, 200, 250, 300, 350, 400], "W in a cycle": [0, 0, 0, 0, 0, 0, 0], "W from the precursor alone, with no sink for its carbon": [0, 0, 0, 0, 0, 0, 0], "W from the precursor alone, if its residues can form solids, and its carbon graphite, with no barrier": [0, 0, 0, 0, 0, 0, 0.022], "C left in broken ligands by its first dose": [12, 12, 11, 10, 10, 9.5, 9.0], "at_400_°C_where_the_cycles_give_no_growth": {"left_on_each_nm2": {"C2*": 7.0, "SiCH3*": 5.1, "Si*": 3.1}}}, "r²SCAN+rVV10": {"outcomes": {"50 to 650 °C": "no growth of W, with solid C favoured"}, "°C": [100, 150, 200, 250, 300, 350, 400], "W in a cycle": [0, 0, 0, 0, 0, 0, 0], "W from the precursor alone, with no sink for its carbon": [0, 0, 0, 0, 0, 0, 0], "W from the precursor alone, if its residues can form solids, and its carbon graphite, with no barrier": [0, 0, 0, 0, 0, 0, 0], "C left in broken ligands by its first dose": [11, 12, 11, 10, 10, 9.8, 9.5], "at_400_°C_where_the_cycles_give_no_growth": {"left_on_each_nm2": {"C2*": 7.0, "Si*": 5.4, "SiCH3*": 3.8}}}, "optB88-vdW": {"outcomes": {"50 to 650 °C": "no growth of W, with solid C favoured"}, "°C": [100, 150, 200, 250, 300, 350, 400], "W in a cycle": [0, 0, 0, 0, 0, 0, 0], "W from the precursor alone, with no sink for its carbon": [0, 0, 0, 0, 0, 0, 0], "W from the precursor alone, if its residues can form solids, and its carbon graphite, with no barrier": [0, 0, 0, 0, 0, 0, 0.022], "C left in broken ligands by its first dose": [9.0, 12, 11, 10, 9.8, 9.5, 8.8], "at_400_°C_where_the_cycles_give_no_growth": {"left_on_each_nm2": {"C2*": 7.0, "SiCH3*": 5.2, "Si*": 2.6}}}, "RPBE": {"outcomes": {"50 to 650 °C": "no growth of W, with solid C favoured"}, "°C": [100, 150, 200, 250, 300, 350, 400], "W in a cycle": [0, 0, 0, 0, 0, 0, 0], "W from the precursor alone, with no sink for its carbon": [0, 0, 0, 0, 0, 0, 0], "W from the precursor alone, if its residues can form solids, and its carbon graphite, with no barrier": [0, 0, 0, 0, 0, 0, 0], "still_changing_in_the_last_cycle": "175 °C", "C left in broken ligands by its first dose": [1.1, 0.96, 1.1, 2.8, 2.0, 1.3, 0.81], "at_400_°C_where_the_cycles_give_no_growth": {"left_on_each_nm2": {"C2*": 7.0, "SiCH3*": 5.8, "Si*": 1.4}}}, "rev-vdW-DF2, if every adsorbate crowds every other": {"50 to 125 °C": "no growth of W, with solid WC favoured", "150 to 250 °C": "no growth of W, with solid C favoured", "275 to 650 °C": "no growth of W, with solid WC favoured"}}, "one_simulated_cycle": {"about": "Cycle 100 of rev-vdW-DF2's simulation at 400 °C, on each nm². Only the largest amounts are given.", "doses": [{"dose": "W((CH3)3CN)2(N(CH3)2)2", "gases_given_off_less_taken_up": {}, "left_after_its_purge": {"C2*": 7.0, "SiCH3*": 5.1, "Si*": 3.1}}, {"dose": "SiH(CH3)3", "gases_given_off_less_taken_up": {}, "left_after_its_purge": {"C2*": 7.0, "SiCH3*": 5.1, "Si*": 3.1}}]}, "simulated_window_up_to_400_°C": {"rev-vdW-DF2": "none", "r²SCAN+rVV10": "none", "optB88-vdW": "none", "RPBE": "none", "agreement": "No functional has one.", "rev-vdW-DF2, if every adsorbate crowds every other": "none"}}